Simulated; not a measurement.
{"formula": "Ni2PtAu", "space_group": "P4/nmm", "property": "Bader charges", "method": {"name": "r²SCAN, with Bader's analysis of the density", "program": "our DFT code", "known_error": "In our tests on over 100 crystals, our DFT code's and VASP's mean charges of an element differed by 0.01 e in the median, and by about 0.3 e at most, in perchlorates, where our DFT code's match a calculation with all the electrons."}, "notes": ["Sites are numbered by element in the order of the structure's list, and are given only where an element's atoms differ by 0.05 e or more.", "A Bader charge is not an oxidation state: in a salt it's usually smaller, and in an alloy it also counts how the atoms share the space.", "Our own script averages the atoms' charges, and gives any maximum of the density on a bond between two like atoms of a non-metal or metalloid to those atoms.", "Electrons between the atoms, as in an electride, count as an atom's unless the density has a maximum there.", "The values leave out spin–orbit coupling.", "The remaining notes are on the crystal's structure and ground state.", "r²SCAN can give a metal moments that are too large, or that the real one lacks, and can choose the wrong order."], "caution": "The crystal's structure or ground state is in some doubt; see the notes after the results.", "structure": {"origin_choice": 2, "cell": {"a": 2.744, "c": 14.43}, "sites": [["Ni", "2c", 0.25, 0.25, 0.0503], ["Ni", "2c", 0.25, 0.25, 0.2913], ["Pt", "2c", 0.25, 0.25, 0.8282], ["Au", "2c", 0.25, 0.25, 0.5796]], "relaxed_in": "r²SCAN", "starting_structure": "a calculated one from the Alexandria database"}, "values": {"mean_charges_e": {"Ni": 0.31, "Pt": -0.43, "Au": -0.19}, "charges_of_unlike_sites_e": {"Ni1": 0.21, "Ni2": 0.4}, "mean_basin_volumes_Å3": {"Ni": 10.4, "Pt": 16.4, "Au": 17.2}}, "ground_state": {"method": "r²SCAN", "program": "our DFT code", "energy_above_hull_meV_per_atom": 66, "magnetic_order": "ferromagnetic", "kind_of_order_is_decided_in_this_method": false}, "notes_on_the_results": {"notes": ["The remaining notes are on the crystal's structure and ground state.", "The magnetic order is undecided, since the lowest states are too close to rank with confidence."]}, "run_times": {"this_property": ["Our DFT code, r²SCAN single point with Bader charges (8 atoms, 784 k-points, spin-polarised): 2.0 min on 4 vCPUs (AMD EPYC)."]}}